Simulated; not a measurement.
{"formula": "Bi4GeSe7", "space_group": "P-3m1", "property": "quasiparticle band gap", "method": {"name": "G₀W₀ from r²SCAN, without phonons or spin–orbit coupling, but for the values that name the coupling", "program": "dft", "known_error": "In our tests on nine simple compounds of Tl, Pb or Bi, G₀W₀ from r²SCAN was 0.3 eV too wide on average with spin–orbit coupling."}, "notes": ["For the gap with spin–orbit coupling, each band edge is moved as the coupling moves it in r²SCAN.", "The DFT code gives the quasiparticle levels, and our own scripts extrapolate them in plane waves and k-points and interpolate them onto a denser mesh of k-points.", "The remaining notes are on the crystal's structure and ground state.", "The ground state's two gaps alone don't show whether spin–orbit coupling has inverted the bands."], "structure": {"cell": {"a": 4.114, "c": 22.826}, "sites": [["Bi", "2d", "1/3", "2/3", 0.1542], ["Bi", "2d", "1/3", "2/3", 0.4147], ["Ge", "1a", 0, 0, 0], ["Se", "1b", 0, 0, 0.5], ["Se", "2c", 0, 0, 0.2228], ["Se", "2d", "1/3", "2/3", 0.654], ["Se", "2d", "1/3", "2/3", 0.9321]], "relaxed_in": "r²SCAN+rVV10", "starting_structure": "a calculated one from the Alexandria database"}, "values": {"band_gap_eV": 0.89, "gap_type": "direct", "valence_top_at": "A", "conduction_bottom_at": "A", "least_direct_gap_eV": 0.89, "numerical_error_eV": 0.06, "quasiparticle_weight_at_valence_top": 0.76, "quasiparticle_weight_at_conduction_bottom": 0.78, "gap_between_the_same_states_in_r²SCAN_eV": 0.67, "gap_between_the_same_states_with_bare_exchange_eV": 4.7, "band_gap_with_spin_orbit_eV": 0.33, "least_direct_gap_with_spin_orbit_eV": 0.33}, "ground_state": {"method": "r²SCAN+rVV10", "program": "dft", "energy_above_hull_meV_per_atom": 16, "band_gap_eV": 0.65, "band_gap_with_spin_orbit_eV": 0.11, "magnetic_order": "none"}, "notes_on_the_results": {"notes": ["G₀W₀ starts from r²SCAN without rVV10, whose gap on this structure is 0.67 eV.", "On 36 k-points, with the screening and the empty bands cut off at 100 eV, G₀W₀'s gap is an unconverged 0.76 eV. Extrapolating the mesh, from 25 and 36 points, changes that by +0.02 eV. Extrapolating the basis, by runs with harder PAW files and cutoffs of up to 260 eV on a coarser mesh, and by a remainder that is fitted to higher cutoffs in small cells, changes it by +0.12 eV. An edge lies between the mesh's points, where the correction is interpolated. The numerical error is about ±0.06 eV, mostly from the basis.", "With the coupling, r²SCAN's least direct gap is 0.12 eV. Its bands are taken not to be inverted, since the states on the gap's two sides don't exchange their weights on the elements."]}, "run_times": {"this_property": ["G₀W₀@r²SCAN quasiparticle energies with their ground state, 3 runs (12 atoms): from 13 s (25 k-points, 853 bands, 100 eV screening cutoff) to 29 s (4 k-points, 1,719 bands, 165 eV screening cutoff) on 16 vCPUs, summing to 61 s.", "G₀W₀@r²SCAN quasiparticle energies with their ground state, 2 runs (12 atoms, 4 k-points): 19 s (853 bands, 100 eV screening cutoff) and 39 s (926 bands, 105 eV screening cutoff) on 4 vCPUs (Intel Xeon).", "G₀W₀@r²SCAN quasiparticle energies with their ground state (12 atoms, 4 k-points, 3,293 bands, 260 eV screening cutoff): 94 s on 60 vCPUs (Intel Xeon).", "r²SCAN+rVV10 single point with band energies, 2 runs (12 atoms, 144 k-points): 13 s (bands at 1 k-point) and 17 s (bands at 9 k-points) on 4 vCPUs (AMD EPYC).", "r²SCAN single point, 2 runs (12 atoms): 12 s (144 k-points) and 13 s (36 k-points) on 4 vCPUs (Intel Xeon).", "r²SCAN single point with band energies (12 atoms, 144 k-points, bands at 71 k-points): 10 s on 16 vCPUs (AMD EPYC).", "r²SCAN single point with band energies (12 atoms, 144 k-points, bands at 8 k-points): 10 s on 4 vCPUs (AMD EPYC).", "r²SCAN+SOC single point with band energies, 2 runs (12 atoms, 98 k-points): 15 s (bands at 9 k-points) and 22 s (with a search for the band edges over many further k-points) on 16 vCPUs (AMD EPYC).", "r²SCAN single point with band energies, 2 runs (12 atoms): 14 s (98 k-points, bands at 9 k-points) and 15 s (144 k-points, bands at 1 k-point) on 4 vCPUs (AMD EPYC).", "Together these used 2.2 vCPU-hours."]}}